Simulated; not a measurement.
{"formula": "YSF", "space_group": "P4/nmm", "property": "electronic permittivity and Born charges", "method": {"name": "HSE06 perturbation theory, with the ions held, on the structure from r²SCAN", "program": "dft", "known_error": "In our tests of HSE06 on 19 crystals without moments, the electronic permittivity was typically 2% from the measured one, and at worst 35% too low."}, "notes": ["The indices and the reflectance, at normal incidence, hold well below the gap and above the vibrations, and the polarisability is by Clausius and Mossotti's relation. A single permittivity is a mean over directions, and the single index and the reflectance follow from the mean electronic permittivity. The principal indices are listed lowest first, and the birefringence is their spread.", "Tensors have x along a and y in the plane of a and b, and a Born tensor is that of the atom at its site's listed position, with a row for each direction of the field.", "The structure's stability wasn't tested in HSE06.", "The remaining notes are on the crystal's structure and ground state.", "The gap in r²SCAN is typically 20 to 30% too narrow, by our tests."], "caution": "The crystal's structure or ground state is in some doubt; see the notes after the results.", "structure": {"origin_choice": 2, "cell": {"a": 3.777, "c": 6.822}, "sites": [["Y", "2c", 0.25, 0.25, 0.227], ["S", "2c", 0.25, 0.25, 0.6457], ["F", "2a", 0.75, 0.25, 0]], "relaxed_in": "r²SCAN", "starting_structure": "a calculated one from the Materials Project"}, "values": {"electronic_permittivity": 5.1, "refractive_index": 2.26, "principal_refractive_indices": [2.067, 2.347, 2.347], "birefringence": 0.28, "reflectance_below_the_gap": 0.149, "electronic_polarisability_Å3_per_formula_unit": 6.71, "electronic_permittivity_tensor": [[5.51, 0, 0], [0, 5.51, 0], [0, 0, 4.27]], "born_charges_e": [{"site": "Y", "mean": 3.87, "tensor": [[3.95, 0, 0], [0, 3.95, 0], [0, 0, 3.71]]}, {"site": "S", "mean": -2.21, "tensor": [[-2.61, 0, 0], [0, -2.61, 0], [0, 0, -1.41]]}, {"site": "F", "mean": -1.66, "tensor": [[-1.34, 0, 0], [0, -1.34, 0], [0, 0, -2.3]]}]}, "ground_state": {"method": "r²SCAN", "program": "dft", "energy_above_hull_meV_per_atom": 0, "magnetic_order": "none"}, "notes_on_the_results": {"notes": ["The remaining notes are on the crystal's structure and ground state.", "Only estimates put some other structures of this formula higher, so one may still be lower. They rest partly on a stored DFT result in the DFT code's r²SCAN, and partly on a structure that a learned potential relaxed, and DFT didn't."]}, "run_times": {"this_property": ["HSE06 single point (6 atoms, 75 k-points): 5 s on 16 vCPUs (AMD EPYC).", "HSE06 DFPT permittivity and Born charges with their ground state (6 atoms, 75 k-points, 144-point k-mesh for the field's response in a reduced basis, 32-point k-mesh for the exact exchange in that response): 4.3 min on 16 vCPUs (AMD EPYC).", "Together these used 70 vCPU-minutes."]}}